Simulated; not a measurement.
{"formula": "KSb2O4(PO4)", "space_group": "C2/c", "property": "relaxed structure and formation energy", "method": {"name": "r²SCAN", "program": "dft", "known_error": "On oxides and halides in our tests, it missed measured formation enthalpies by 0.07 eV per atom and volumes by 1% on average. Its competing phases and elements may have used any of our builds. Put on one zero, their energies agreed within 0.13 meV per atom in nine of ten, but about one magnetic run in fifty ended in another state."}, "notes": ["A learned potential took the relaxation's first steps, and DFT finished it. No distortion of lower symmetry was looked for, except any that an order of spins or orbitals brings, so the crystal may be unstable against one.", "The values with spin–orbit coupling rest on a further run, with no atom moved. All the others leave it out.", "The hull is built from a list of measured and predicted phases of these elements, in the same method. Most of those were relaxed by a learned potential and then loosely by DFT, which in a few left the potential's cell as it was.", "A label such as Sb1 counts that element's sites, in the structure's order.", "The formation energy is relative to bcc K, rhombohedral Sb, black P (measured enthalpies usually start from red P or else from white P, which lies higher) and O₂ molecules.", "The gap in r²SCAN is typically 20 to 30% too narrow, by our tests."], "values": {"formation_energy_eV_per_atom": -1.927, "energy_above_hull_meV_per_atom": 0, "cohesive_energy_eV_per_atom": 4.6, "band_gap_eV": 3.29, "gap_is_direct": false, "least_direct_gap_eV": 3.35, "density_g_per_cm3": 4.46, "volume_Å3_per_atom": 13.71, "magnetic_order": "none", "formation_energy_with_spin_orbit_eV_per_atom": -1.92, "band_gap_with_spin_orbit_eV": 3.3, "least_direct_gap_with_spin_orbit_eV": 3.36, "dimensions_of_bonding": 3, "is_polar": false, "nearest_neighbours_Å": {"P–O": 1.52, "Sb–O": 1.93, "K–O": 2.8}, "neighbours": {"K": "10 O at 2.80 to 3.47 Å [1 more O at 3.57 Å]", "Sb1 and Sb2": "6 O at 1.93 to 2.07 Å [SbO₆ octahedron, angles 82 to 106°]", "P": "4 O (1 at 1.52, 1 at 1.53 and 2 at 1.54 Å)", "O1, O2 and O3": "1 P at 1.52 to 1.54 Å, 1 Sb at 2.00 to 2.05 Å (P–O–Sb 126 to 153°) and 1 K at 2.98 to 3.29 Å", "O4 and O5": "2 Sb at 1.93 to 1.95 Å (129 to 131° apart) and 1 K at 2.80 to 2.81 Å", "O6": "2 Sb at 1.96 and 2.00 Å (98° apart) and 2 K at 2.87 and 3.33 Å", "O7": "1 P at 1.53 Å, 1 Sb at 2.07 Å (P–O–Sb 132°) and 1 K at 3.47 Å", "O8": "2 Sb at 1.95 and 1.96 Å (131° apart) and 2 K at 2.96 and 3.12 Å"}, "shortest_distances_of_other_pairs_Å": {"Sb–Sb": 3.0, "K–P": 3.85, "K–Sb": 3.95}, "lowest_mixture_of_other_formulas": [{"formula": "KSb5O13", "space_group": "P2_1/m", "share_of_atoms": 0.475, "formation_energy_eV_per_atom": -1.573, "structure_is_from": "the Materials Project"}, {"formula": "KSb(PO4)2", "space_group": "R-3", "share_of_atoms": 0.4, "formation_energy_eV_per_atom": -2.174, "structure_is_from": "the Materials Project"}, {"formula": "K3SbO(PO4)2", "space_group": "P2_12_12_1", "share_of_atoms": 0.125, "formation_energy_eV_per_atom": -2.266, "structure_is_by_analogy": true}], "energy_above_that_mixture_meV_per_atom": -27}, "structure": {"cell": {"a": 12.338, "b": 7.111, "c": 15.078, "beta": 95.81}, "sites": [["K", "8f", 0.0282, 0.1209, 0.3843], ["Sb", "8f", 0.1768, 0.3686, 0.9369], ["Sb", "8f", 0.2483, 0.3729, 0.2533], ["P", "8f", 0.1011, 0.3871, 0.606], ["O", "8f", 0.0149, 0.3672, 0.9381], ["O", "8f", 0.1111, 0.4497, 0.1736], ["O", "8f", 0.1279, 0.1989, 0.6537], ["O", "8f", 0.1616, 0.1804, 0.8421], ["O", "8f", 0.1659, 0.4224, 0.3547], ["O", "8f", 0.1667, 0.1669, 0.0285], ["O", "8f", 0.1757, 0.4212, 0.5322], ["O", "8f", 0.1843, 0.1219, 0.2472]], "relaxed_in": "r²SCAN", "before_relaxation": {"source": "a calculated one from the Materials Project", "space_group": "C2/c", "cell": {"a": 12.306, "b": 7.108, "c": 15.057, "beta": 95.81}, "sites": [["K", "8f", 0.0276, 0.1204, 0.3839], ["Sb", "8f", 0.1766, 0.3685, 0.9371], ["Sb", "8f", 0.2482, 0.3731, 0.2533], ["P", "8f", 0.1014, 0.3868, 0.6058], ["O", "8f", 0.0145, 0.3671, 0.9383], ["O", "8f", 0.1114, 0.4505, 0.1735], ["O", "8f", 0.1284, 0.199, 0.6533], ["O", "8f", 0.1608, 0.1802, 0.8419], ["O", "8f", 0.165, 0.4222, 0.3547], ["O", "8f", 0.1664, 0.1672, 0.0287], ["O", "8f", 0.1762, 0.4217, 0.5321], ["O", "8f", 0.1837, 0.122, 0.2469]]}}, "notes_on_the_results": {"notes": ["Through its 6 O, Sb1 shares an edge with 1 Sb, and corners with 2 Sb (Sb–O–Sb 129 to 131°) and 2 P. Through its 6 O, Sb2 shares corners with 4 Sb (Sb–O–Sb 129 to 131°) and 2 P. Through its 4 O, P shares corners with 4 Sb. That count leaves out K.", "No other structure of this formula was found to lie lower.", "The relaxed crystal is itself among the listed phases, one from the Materials Project, and the Materials Project or the COD lists a sample in its space group.", "No moments survive from a start with parallel spins.", "The band gap is indirect, from the zone-boundary point k = (0.5, 0.5, 0) to Γ. The least direct gap lies at Γ. Here k is in the reciprocal axes of the conventional cell."]}, "run_times": {"relaxation_and_ground_state": ["The learned potential PET-MAD, first guess at the structure, which DFT may not use (48 atoms): 20 s on 4 vCPUs (Intel Xeon).", "r²SCAN single point, 2 runs (48 atoms): 19 s (16 k-points, spin-polarised) and 23 s (72 k-points) on 16 vCPUs (AMD EPYC).", "r²SCAN single point (48 atoms, 15 k-points): 20 s on 4 vCPUs (AMD EPYC).", "r²SCAN relaxation (48 atoms, 16 k-points, 5 steps): 21 s on 16 vCPUs (AMD EPYC).", "r²SCAN single point with band energies, 2 runs (48 atoms, 16 k-points): 19 s (bands at 23 k-points) and 29 s (bands at 53 k-points) on 16 vCPUs (AMD EPYC).", "r²SCAN+SOC single point with band energies (48 atoms, 15 k-points, bands at 10 k-points): 35 s on 16 vCPUs (AMD EPYC).", "Together these used 42 vCPU-minutes."]}}